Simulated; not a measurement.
{"formula": "YbCoGa5", "space_group": "P4/mmm", "property": "optical response and colour of a metal", "method": {"name": "r²SCAN", "program": "dft", "known_error": "In our tests on 21 metals, its reflectance near 633 nm missed the measured one by 4 percentage points in the median, but by 19 to 28 in copper, TiN and AuAl₂, and in an earlier test by 38 in VN."}, "notes": ["The spectrum is that of independent particles, without local fields or spin–orbit coupling. The free electrons' damping isn't calculated, but taken as 0.1 eV. The transitions between bands are smeared by 0.1 eV, and their lifetimes, which would smooth peaks and dips, are left out.", "A reflectance is a flat surface's at normal incidence, and the colour is that of its mirror reflection in daylight. They and ε are means over polarisations. The film is free-standing and has that mean ε, and the sunlight is AM1.5G. The sphere is far smaller than the wavelength, and a value for a range is a mean over photon energy. The dip is the lowest clear local minimum from 390 to 750 nm, and its place is only rough.", "Correlation, which makes the electrons of a narrow f band heavier, is left out, so the real plasma energies are probably lower. r²SCAN misplaces the f levels of Yb, so the transitions from or to them are unreliable.", "The lowest plasmon is taken as the first energy at which ε₁ rises through zero with an ε₂ under 2, or under 5 if that zero is sharp. The strongest peak of energy loss can lie far higher. Over 8 eV ε₁ often grazes zero, so the plasmon can be many eV wide, and another zero could have counted. Its energy hasn't been tested against measurement.", "The remaining notes are on the crystal's structure and ground state.", "r²SCAN binds trivalent Yb too weakly, by about 0.6 eV for each Yb atom beyond its usual error, and divalent YbCl₂ by 0.4, in our tests against measurement. It also puts Yb's filled 4f levels too high, which narrows the gap of a compound of divalent Yb or closes it."], "values": {"unscreened_plasma_energy_of_free_electrons_eV": 4.29, "least_unscreened_plasma_energy_over_polarisations_eV": 3.42, "polarisation_of_plasmon_and_onset": "across c", "lowest_plasmon_eV": 14.89, "interband_onset_eV": null, "reflectance_percent": {"450 nm": 63, "550 nm": 55, "633 nm": 53, "650 nm": 53}, "permittivity_at_633_nm": {"ε1": 8.0, "ε2": 25}, "dip_in_reflectance": {"wavelength_nm": 660, "reflectance_percent": 53}, "interband_ε2": {"0.5 eV": 40, "0.75 eV": 35, "1 eV": 30, "1.25 eV": 29, "1.5 eV": 26, "2 eV": 25, "3 eV": 21, "5 eV": 7.0}, "colour_CIELAB": {"L*": 79, "a*": 0, "b*": -7, "C*": 7}, "sunlight_absorbed_by_an_opaque_piece_percent": 41, "daylight_through_a_10_nm_film_percent": 15, "width_of_hyperbolic_range_eV": 0.0, "absorption_of_a_small_sphere_in_water_um2_per_um3": {"400 to 700 nm": 9.2, "700 to 1350 nm": 4.8}, "mean_interband_ε2_from_800_to_2500_nm": 31}, "structure": {"cell": {"a": 4.159, "c": 6.692}, "sites": [["Yb", "1a", 0, 0, 0], ["Co", "1b", 0, 0, 0.5], ["Ga", "1c", 0.5, 0.5, 0], ["Ga", "4i", 0, 0.5, 0.308]], "relaxed_in": "r²SCAN", "starting_structure": "a measured one from the Crystallography Open Database"}, "ground_state": {"method": "r²SCAN", "program": "dft", "energy_above_hull_meV_per_atom": 0, "magnetic_order": "none"}, "notes_on_the_results": {"notes": ["The free electrons' plasma energy is 4.29 eV (4.7 across c and 3.4 along c). The plasmon is given for light polarised across c, where the crystal conducts best. That polarisation's ε₁ first rises through zero at 1.25 eV, but with an ε₂ of 26 that is too damped to count as a plasmon. The lowest zero that is sharp, or has little loss, is the plasmon at 14.89 eV.", "Up to 8 eV, the mean ε₂ of the transitions between bands has a local peak of 32 at 2.5 eV. For light polarised across c, the ε₂ of the transitions between bands is already over 1 at 0.3 eV, the lowest energy that is looked at, so no onset is given. A clear window, in which it stays under 1 just above the plasmon, is looked for only where the plasmon lies under 5 eV.", "At 633 nm, depending on the polarisation, it reflects 51% across c and 56% along c, a contrast of 5 points.", "The absorption of a small sphere of it in water has no strong, clear peak between 0.5 and 5 eV, but rises to 76 μm² per μm³ by 5 eV. The sphere's plasmon needs ε₁ near −3.5 and a small ε₂.", "From 0.57 eV to 1.25 eV, ε₁ is negative for one polarisation and positive for another, and that is the widest of several such stretches. But to count as hyperbolic it has to be larger in size than ε₂ in both, and no such range is 0.05 eV wide. Within that stretch it comes nearest at 0.78 eV, where ε is −14 + 38i across c and 14 + 38i along c.", "The remaining notes are on the crystal's structure and ground state.", "Spin–orbit coupling takes the ground state's density of states at the Fermi level from 0.39 to 0.50 per eV per atom."]}, "run_times": {"this_property": ["r²SCAN single point with independent-particle optics (7 atoms, 512 k-points, 45 empty bands): 4.7 min on 4 vCPUs (AMD EPYC)."]}}